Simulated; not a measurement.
{"title": "Selective deposition: binding and first reactions of CF₃COOH [trifluoroacetic acid] on bare Cu(111)", "notation": "A star marks what is bound to the surface.", "series": [{"series": "Selective deposition: CF₃COOH [trifluoroacetic acid] on each surface", "what_changes": "the surface"}, {"series": "Selective deposition: each inhibitor on bare Cu(111)", "what_changes": "the inhibitor"}], "method": {"slab": "The slab was cut from the bulk crystal, with 4 atomic layers. The lowest 2 are held at the bulk's places. For this record DFT relaxed all but the 32 held atoms of the slab's 64 (Cu₆₄), in a periodic cell of 10.07 by 10.07 Å at 120° (0.88 nm²) that is 25 Å high.", "dft": "Plane-wave PAW DFT, with a cutoff of 570 eV (around which the plane waves fade out), a 4×4 mesh of k-points shifted from Γ by 0.5 and 0.5 of a step, Gaussian smearing of 0.2 eV and a dipole correction. Each gas is one molecule in a box, at the same cutoff. Structures were converged on r²SCAN+rVV10's own forces, to 0.03 eV/Å unless a doubt says otherwise, by our optimiser, in which a learned potential only chooses the next point. Each energy is then a single point with a search for lower electronic states, magnetic ones included. The values in optB88-vdW, rev-vdW-DF2 and RPBE are such single points on r²SCAN+rVV10's structures, and not those methods' own minima or saddles. RPBE has no dispersion term, so can put a state that dispersion binds, as it does a large adsorbed molecule, far too high.", "search_for_poses": "Poses of the whole molecule were proposed by the learned potential PET-MAD-S 1.6.0 and another learned potential, from 240 starts and by brief heating. DFT relaxed 6 of the lowest. The bound state is the lowest that stayed whole, of those and of the reactions' own starts, and a lower one may exist.", "search_for_reactions": "The sorts of reaction were chosen by rule, from the molecule's groups and the face's sites. Each was searched with the potential PET-MAD (PET-MAD-S 1.6, learned from r²SCAN without spin), with D3(BJ) added, from many docked starts at a few sites of each kind and from the lowest poses, by climbing from half-made bonds and by driving them. DFT followed the likeliest paths of the likeliest sorts, going by their tops and by how firmly their products are held. A product is its own path's, and a lower one may lie at another site. A saddle has a negative curvature in DFT, and was followed down on both sides. No barrier was searched for between the gas, the bound state and a path's own start. A lower path, or another reaction altogether, may exist.", "warnings": "The optimiser's points go through the program's interface for dynamics, which can warn of a trajectory's energy whenever the search jumps to an unrelated structure. A real change of electronic state at a given structure shows against its single point, and is then listed as a doubt.", "states": "All of these are r²SCAN+rVV10's, unless a key names another method. An atom's number is its place in the cell, and a bonded neighbour is any atom within about 1.3 times the sum of the covalent radii, which at a saddle can be a mere contact. Energies count from the surface before the step, with any arriving gas far away. An imaginary wavenumber is from DFT's curvature along a direction that the optimiser's model gave, so its size is a lower limit. Where a molecule has no bound empty level, its LUMO is a state of its box. A d band's centre is taken from 10 eV below the Fermi level to 5 eV above. The dipole is the whole cell's, and is positive where its positive end is on top. Lists of vibrations hold the other atoms still, and so can give a smaller imaginary one. Positions are those of the molecule and the atoms that hold it, with the vacuum along +z."}, "known_errors": ["This method's transition states missed our check against measurements: r²SCAN+rVV10 put 18 of 19, mostly of small molecules on silicon and metals, lower against the gas than experiments do, and was off by 0.38 eV on average (76% of their mean size, or 3.7 decades in a rate at 250 °C), and rev-vdW-DF2 by 0.30 eV (59%). A second check judged r²SCAN+rVV10's mean errors by pass marks that we fixed beforehand. Its measurements are mostly of small molecules, and its desorptions mostly of weakly bound ones, near 200 K. The 55 free-energy barriers to desorption from metals were 22% off, mostly too high, which passes, but is no better than guessing one value for all (rev-vdW-DF2 was 30% off, mostly too low, and misses). Without Au and Ag r²SCAN+rVV10's error is 32%, which would miss. The 31 on bare oxides and graphite were 18% off, which passes (rev-vdW-DF2 was 29% off, and misses). The 20 prefactors of desorption were 1.5 decades off, mostly too high, which only just passes, but is no better than guessing one value for all. The 16 free-energy barriers to a first reaction on metals were 26% off, mostly too low, which misses (rev-vdW-DF2 was 26% off, mostly too low, and misses). The 14 free-energy barriers to a layer's decomposition on metals were 51% off, mostly too high, which misses, and is no better than guessing one value for all (rev-vdW-DF2 was 50% off, and misses). The worst was four times too high, in a perfect layer that left its fragments no free site, and 3 more layers gave no value. The 10 chances that a precursor reacts at a collision were 4.2 decades off, too high in 8, which misses, and is no better than guessing one value for all (rev-vdW-DF2 was 4.0 decades off, too high in 8, and misses). About half of those references are our estimates from the dose that saturates a face, whereas the calculation is for its best site. The 12 chances that H₂ or CH₄ reacts at a collision with a metal were 1.6 decades off, too high in 12, which passes (rev-vdW-DF2 was 1.0 decades off, too high in 10, and passes). The 43 full layers' densities were 27% off, which misses. On metals the outcome was right for 42 of 43 molecules that react on heating, and 18 of 27 that leave whole, which misses. Another 5 of its slowest cases hadn't ended. No rate was checked for a precursor of Mo, Ru or Hf, on a native oxide, or for any precursor on a layer.", "In r²SCAN+rVV10, 39 bound states moved by 0.02 eV on average (1% of the binding), and by 0.2 eV at most. The tops of 34 fastest reactions moved by 0.11 eV (11% of the barrier): four were lower by 0.1 to 0.5 eV, and three were higher, the worst by 0.8 and 1.2 eV. Once a slower reaction's top fell by 0.5 eV, which made it the fastest. Both searches share their potentials and their rules for sites, so they can miss the same path.", "Outside the rates, energies are electronic ones, extrapolated to no smearing, with no zero-point, thermal or entropy terms and no spin–orbit coupling. They hold for this slab and coverage, and the slab's size wasn't varied for this case.", "The face is one ideal slab, without steps, defects or impurities other than any that its description names, and it carries one such molecule in each cell.", "These are calculated steps on ideal slabs, and no forecast of whether or where a film grows, even where the methods agree. A rule that we built on such steps called 22 of 50 published cases of selective deposition rightly (44%), where always saying “no selectivity” gets 25."], "binding": {"value": {"quantity": "adsorption energy, which is negative where it binds. With its sign turned it's the barrier to desorption, if none lies in the way of adsorption", "eV": {"r²SCAN+rVV10": -0.59, "optB88-vdW": -0.46, "rev-vdW-DF2": -0.4, "RPBE": 0.18}, "agreement": "The slab's 3 methods with dispersion agree on the sign, and span 0.19 eV, or 32% of r²SCAN+rVV10's value. RPBE, without dispersion, has the opposite sign to r²SCAN+rVV10."}, "relaxed_poses_above_the_lowest_in_r²SCAN+rVV10_eV": "0.00, 0.00, 0.00, 0.00, 0.00, 0.00. These are the relaxations' own energies, before any search for a lower magnetic state.", "held_by": "1 bond between its O and the face's Cu", "shortest_distances_Å": {"its O to the face's Cu": 2.14}, "its_most_stretched_bond": "O–H, by 3%", "states": {"the surface alone": {"bonded_neighbours_Å": {"Cu51": "9 Cu at 2.50 to 2.52", "Cu55": "9 Cu at 2.50 to 2.52"}, "bader_charges_e": {"Cu51": -0.03, "Cu55": -0.03}, "work_function_eV": 4.93, "d_band_centres_from_the_fermi_level_eV": {"Cu51": -2.64, "Cu55": -2.64}, "dipole_e_Å": 0.0}, "the free molecule": {"bonded_neighbours_Å": {"O67": "C66 1.19", "F69": "C68 1.34", "H72": "O65 0.97"}, "bader_charges_e": {"O67": -1.18, "F69": -0.66, "H72": 0.61}, "homo_lumo_gap_eV": {"r²SCAN+rVV10": 5.75}}, "the bound molecule": {"bonded_neighbours_Å": {"Cu51": "O67 2.14, 9 Cu at 2.53 to 2.57", "Cu55": "9 Cu at 2.48 to 2.54", "O67": "C66 1.22, Cu51 2.14", "F69": "C68 1.34", "H72": "O65 1.00"}, "bader_charges_e": {"Cu51": 0.17, "Cu55": -0.08, "O67": -1.22, "F69": -0.66, "H72": 0.57, "sum over the atoms from the gas": -0.07}, "work_function_eV": 4.9, "dipole_e_Å": 0.02}}, "vibrations": {"method": "r²SCAN+rVV10, harmonic, with imaginary wavenumbers written as negative", "moving_atoms": "C2HF3O2", "zero_point_energy_less_the_reactants_eV": -0.01, "wavenumbers_per_cm": [3067, 1728, 1425, 1238, 1190, 1171, 1156, 808, 782, 688, 654, 595, 513, 438, 406, 266, 253, 86, 84, 77, 47, 23, 12, 4]}, "positions_Å": "Cu51 2.52 1.45 12.25; Cu55 5.05 1.45 12.11; O65 4.16 0.53 15.15; C66 3.04 1.19 15.26; O67 2.31 1.58 14.37; C68 2.69 1.45 16.74; F69 2.65 0.30 17.42; F70 3.62 2.23 17.29; F71 1.51 2.05 16.84; H72 4.38 0.38 14.19"}, "reactions": [{"sort": "scission of its O–H bond", "equation": "CF₃COOH → O₂CCF₃* + H*", "reacting_bonds": {"where_the_path's_search_began": "with the molecule's H brought to a Cu atom bonded to nine Cu, and its O to a Cu atom bonded to nine Cu", "bonds_to_break": ["O65–H72"], "pairs_that_the_search_drew_together": ["H72–Cu60", "O67–Cu59"]}, "outcome": "One saddle was found on the path.", "values": [{"quantity": "barrier, from the bound molecule to the highest saddle", "eV": {"r²SCAN+rVV10": 0.5, "optB88-vdW": 0.54, "rev-vdW-DF2": 0.53, "RPBE": 0.65}, "agreement": "The slab's 3 methods with dispersion span 0.04 eV, or 8% of r²SCAN+rVV10's value."}, {"quantity": "energy of the highest saddle, from the reactants apart", "eV": {"r²SCAN+rVV10": -0.09, "optB88-vdW": 0.08, "rev-vdW-DF2": 0.13, "RPBE": 0.83}, "agreement": "The slab's 3 methods with dispersion disagree on the sign, and span 0.22 eV, about a value near zero. RPBE, without dispersion, has the opposite sign to r²SCAN+rVV10."}, {"quantity": "reaction energy with all the products on the surface, from the reactants apart", "eV": {"r²SCAN+rVV10": -1.28, "optB88-vdW": -0.9, "rev-vdW-DF2": -0.82, "RPBE": 0.01}, "agreement": "The slab's 3 methods with dispersion agree on the sign, and span 0.46 eV, or 36% of r²SCAN+rVV10's value."}], "states": [{"state": "the path's start", "is": "a minimum", "energy_eV": -0.59, "lengths_Å": {"O65–H72": 1.0, "H72–Cu60": 2.42, "O67–Cu59": 2.14}, "bonded_neighbours_Å": {"Cu59": "O67 2.14, 9 Cu at 2.53 to 2.57", "Cu60": "9 Cu at 2.48 to 2.54", "O65": "H72 1.00, C66 1.30", "O67": "C66 1.22, Cu59 2.14", "H72": "O65 1.00"}, "bader_charges_e": {"Cu59": 0.17, "Cu60": -0.08, "O65": -1.17, "O67": -1.22, "H72": 0.57, "sum over the atoms from the gas": -0.07}, "work_function_eV": 4.9, "dipole_e_Å": 0.02}, {"state": "the saddle", "is": "a saddle", "energy_eV": -0.09, "lengths_Å": {"O65–H72": 1.45, "H72–Cu60": 1.81, "O67–Cu59": 1.98}, "imaginary_wavenumber_per_cm": 1057, "bonded_neighbours_Å": {"Cu59": "O67 1.98, 9 Cu at 2.54 to 2.57", "Cu60": "H72 1.81, 9 Cu at 2.48 to 2.55", "O65": "C66 1.25", "O67": "C66 1.25, Cu59 1.98", "H72": "Cu55 1.81, Cu60 1.81"}, "bader_charges_e": {"Cu59": 0.23, "Cu60": 0.04, "O65": -1.14, "O67": -1.22, "H72": 0.08, "sum over the atoms from the gas": -0.55}, "work_function_eV": 5.52, "dipole_e_Å": -0.28, "other_bonds_since_the_reactants": "Cu55–H72 formed"}, {"state": "the path's end", "is": "a minimum", "energy_eV": -1.28, "lengths_Å": {"O65–H72": 3.83, "H72–Cu60": 1.74, "O67–Cu59": 1.98}, "bonded_neighbours_Å": {"Cu59": "O67 1.98, 9 Cu at 2.51 to 2.60", "Cu60": "H72 1.74, 9 Cu at 2.50 to 2.56", "O65": "C66 1.25, Cu54 1.99", "O67": "C66 1.25, Cu59 1.98", "H72": "Cu56 1.71, Cu55 1.73, Cu60 1.74"}, "bader_charges_e": {"Cu59": 0.21, "Cu60": 0.1, "O65": -1.21, "O67": -1.21, "H72": -0.3, "sum over the atoms from the gas": -1.01}, "work_function_eV": 5.51, "dipole_e_Å": -0.27, "other_bonds_since_the_reactants": "Cu54–O65, Cu55–H72 and Cu56–H72 formed"}], "vibrations_at_its_top": {"method": "r²SCAN+rVV10, harmonic, with imaginary wavenumbers written as negative", "moving_atoms": "C2HF3O2", "zero_point_energy_less_the_reactants_eV": -0.22, "wavenumbers_per_cm": [1626, 1407, 1214, 1181, 1143, 872, 785, 751, 719, 692, 603, 518, 472, 429, 310, 265, 142, 104, 77, 64, 28, 13, -4, -1070]}, "positions_Å": {"the saddle": "Cu55 5.00 1.47 12.13; Cu59 7.54 1.46 12.24; Cu60 6.26 3.66 12.13; O65 5.62 2.57 14.78; C66 6.69 1.98 15.01; O67 7.53 1.48 14.22; C68 7.09 1.84 16.51; F69 8.17 2.59 16.75; F70 6.11 2.23 17.32; F71 7.39 0.57 16.79; H72 5.31 2.75 13.37", "the path's end": "Cu54 6.27 -0.74 12.22; Cu55 4.99 1.49 12.14; Cu56 3.76 3.64 12.18; Cu59 7.59 1.47 12.20; Cu60 6.27 3.66 12.17; O65 6.27 -0.53 14.20; C66 6.89 0.42 14.73; O67 7.55 1.33 14.18; C68 6.79 0.52 16.27; F69 7.96 0.88 16.81; F70 5.88 1.46 16.58; F71 6.41 -0.62 16.83; H72 5.01 2.92 13.11"}}], "rates": {"about": "Rates are by transition-state theory, from each named method's energies on r²SCAN+rVV10's structures, with a value for each temperature. The spread is the range of the methods' logarithms. rev-vdW-DF2 and optB88-vdW are close kin, so their agreement shows little. Gases are ideal, with their translation, rigid rotation, symmetry number and spin. Calculated vibrations are r²SCAN+rVV10's harmonic ones, of the whole molecule and of the surface's light atoms that it engages. A small imaginary one counts as real, and any under 50 cm⁻¹ is raised to that. Every site is taken to cover 0.2 nm², to match the calculated one, to ignore its neighbours and to trap each molecule that strikes it while it's empty. Desorption follows from that by detailed balance. “At once” marks a constant over kT/h, about 10¹³ s⁻¹, where this theory fails and no spread is given. A reaction's rate is how fast an unreacted site is converted for good, if that were its only reaction. A product can fall back until its by-product leaves, or until a further step uses it up, which is assumed to take a second. Only the time that a site spends unreacted is counted, so a rate can exceed that step's. An H atom that splits off an arriving molecule on a metal is assumed not to return. The rate includes the wait for a molecule, so it can't exceed the collisions, and methods that all reach that limit may still differ on the barrier. Tunnelling, other conformers and a weakly bound molecule's free gliding are left out, so the spread isn't the whole error. These are single steps on an ideal face, and not rates of growth.", "celsius": [150, 250, 350, 450], "gas_pressure_Pa": 10, "log10_collisions_with_a_site_per_second": [4.4, 4.3, 4.3, 4.3], "the_whole_molecule": {"vibrations": "calculated", "entropy_of_adsorption_J_per_mol_K_at_250_C_and_1_bar": -167, "desorption": {"log10_prefactor_per_second_at_250_C": 16.8, "arrhenius_activation_energy_eV_at_250_C": {"r²SCAN+rVV10": 0.51}, "log10_rate_constant_per_second": {"r²SCAN+rVV10": [10.7, 11.9, 12.7, "at once"], "rev-vdW-DF2": ["at once", "at once", "at once", "at once"], "optB88-vdW": [12.2, "at once", "at once", "at once"]}}, "log10_share_of_sites_taken_if_it_did_not_react": {"r²SCAN+rVV10": [-6.3, -7.5, -8.4, -8.9], "rev-vdW-DF2": [-8.6, -9.4, -9.9, -10.3], "optB88-vdW": [-7.8, -8.8, -9.4, -9.8], "spread": [2.3, 1.9, 1.5, 1.4]}}, "reactions": [{"equation": "CF₃COOH → O₂CCF₃* + H*", "note": "By r²SCAN+rVV10 at 250 °C its H could return within a second, so its rate holds only if that H is carried off.", "vibrations": "calculated", "over_its_transition_state_from_the_bound_molecule": {"log10_prefactor_per_second_at_250_C": 13.0, "arrhenius_activation_energy_eV_at_250_C": {"r²SCAN+rVV10": 0.33, "rev-vdW-DF2": 0.36, "optB88-vdW": 0.37}, "log10_rate_constant_per_second": {"r²SCAN+rVV10": [9.1, 9.8, 10.3, 10.7], "rev-vdW-DF2": [8.7, 9.5, 10.1, 10.5], "optB88-vdW": [8.5, 9.4, 10.0, 10.4], "spread": [0.6, 0.4, 0.3, 0.3]}}, "log10_reverse_rate_constant_per_second": {"r²SCAN+rVV10": [0.2, 2.8, 4.6, 5.9], "rev-vdW-DF2": [3.0, 5.0, 6.4, 7.5], "optB88-vdW": [2.6, 4.8, 6.2, 7.3], "spread": [2.8, 2.2, 1.8, 1.6]}, "log10_chance_that_a_colliding_molecule_reacts_before_it_leaves": {"r²SCAN+rVV10": [-1.6, -2.1, -2.3, -2.5], "rev-vdW-DF2": [-4.3, -4.3, -4.2, -4.1], "optB88-vdW": [-3.7, -3.7, -3.7, -3.7], "spread": [2.7, 2.2, 1.9, 1.6]}, "log10_rate_per_site_per_second": {"r²SCAN+rVV10": [2.7, 2.2, 1.9, 1.8], "rev-vdW-DF2": [0.1, 0.1, 0.1, 0.2], "optB88-vdW": [0.7, 0.6, 0.6, 0.6], "spread": [2.6, 2.1, 1.8, 1.6]}}]}, "run_times": ["placing of the adsorbate's starts, by geometry alone: 5 s on 4 vCPUs (AMD EPYC).", "relaxations with a learned potential, and not DFT, 2 runs (72 atoms): 1 to 24 s each on one shared H100.", "anneals by molecular dynamics, and relaxations with a learned potential, and not DFT, 2 runs (72 atoms): 24 to 25 s each on one shared H100.", "search for poses with the learned potential PET-MAD-S 1.6.0 and D3 (72 atoms): 1,186 s on 16 vCPUs (AMD EPYC).", "r²SCAN+rVV10 relaxation, with the learned potential PET-MAD choosing the steps, 8 runs (64 to 72 atoms): 88 to 612 s each on 16 vCPUs (AMD EPYC).", "r²SCAN+rVV10 single point, with a search for lower electronic states, 6 runs (64 to 72 atoms): 746 to 1,167 s each on 16 vCPUs (AMD EPYC).", "r²SCAN+rVV10 relaxation of a molecule in the DFT code, with the learned potential PET-MAD choosing the steps (8 atoms): 21 s on 8 vCPUs (AMD EPYC).", "r²SCAN+rVV10 single point of a molecule in the DFT code, with a search for lower electronic states (8 atoms): 18 s on 8 vCPUs (AMD EPYC).", "search for the step's paths with the learned potential PET-MAD and D3(BJ) (72 atoms): 2,148 s on 16 vCPUs (Intel Xeon).", "r²SCAN+rVV10 search for saddles and their ends in the DFT code, with the learned potential PET-MAD choosing the steps (72 atoms): 3,159 s on 16 vCPUs (AMD EPYC).", "rev-vdW-DF2 single point of a molecule in the DFT code, with a search for lower electronic states (8 atoms): 17 s on 8 vCPUs (AMD EPYC).", "optB88-vdW single point of a molecule in the DFT code, with a search for lower electronic states (8 atoms): 18 s on 8 vCPUs (AMD EPYC).", "RPBE single point of a molecule in the DFT code, with a search for lower electronic states (8 atoms): 10 s on 8 vCPUs (AMD EPYC).", "rev-vdW-DF2 single point, with a search for lower electronic states, 2 runs (64 to 72 atoms): 449 to 489 s each on 16 vCPUs (AMD EPYC).", "optB88-vdW single point, with a search for lower electronic states, 2 runs (64 to 72 atoms): 518 to 824 s each on 16 vCPUs (AMD EPYC, Intel Xeon).", "RPBE single point, with a search for lower electronic states, 2 runs (64 to 72 atoms): 402 to 445 s each on 16 vCPUs (Intel Xeon).", "rev-vdW-DF2 single points on 3 structures in the DFT code, with a search for lower electronic states (72 atoms): 2,534 s on 16 vCPUs (AMD EPYC).", "optB88-vdW single points on 3 structures in the DFT code, with a search for lower electronic states (72 atoms): 2,046 s on 16 vCPUs (AMD EPYC).", "RPBE single points on 3 structures in the DFT code, with a search for lower electronic states (72 atoms): 1,782 s on 16 vCPUs (AMD EPYC).", "r²SCAN+rVV10 force constants by finite differences in the DFT code, 3 runs (72 atoms): 3,318 to 4,374 s each on 16 vCPUs (AMD EPYC, Intel Xeon).", "r²SCAN+rVV10 force constants by finite differences in the DFT code (8 atoms): 187 s on 8 vCPUs (AMD EPYC)."]}